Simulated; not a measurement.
{"formula": "PuH2Cl6", "space_group": "C2/c", "property": "magnetic ground state among collinear orders", "method": {"name": "r²SCAN+rVV10", "program": "dft", "known_error": "On compounds of Ce, Yb and the actinides in our tests, it told rightly whether a magnet has a net moment or is an antiferromagnet in 29 of 41, and gave moments to 30 of 43 that have no magnetic order."}, "notes": ["The moments are spins alone, and a site's is that within a sphere whose radius is about 0.4 of its atom's shortest bond.", "A label such as Cl1 counts that element's sites, in the structure's order.", "The values with spin–orbit coupling rest on a further run, with no atom moved and the spins started along c. All the others leave it out. A small change in an actinide's spin doesn't show that the coupling matters little.", "A partly filled 5f shell has several states in r²SCAN, and a calculation can end in one that is up to 0.1 eV per atom above the lowest, with another gap and another ranking of the magnetic orders.", "The moments on plutonium are the spins alone, without the orbital moment, which opposes the spin and is usually as large or larger. The real moments on plutonium, and their order, may be quite different, or they may vanish.", "r²SCAN puts the filled 5f levels of plutonium too high and the empty ones too low, so the real gap may be much wider than r²SCAN's, as it was by 1.5 to 2 eV in our tests of three dioxides."], "caution": "Some of these results are doubtful; see the notes after them.", "structure": {"cell": {"a": 12.373, "b": 11.056, "c": 6.653, "beta": 98.67}, "sites": [["Pu", "4e", 0, 0.1093, 0.25], ["H", "8f", 0.1217, 0.4643, 0.7863], ["Cl", "8f", 0.1164, 0.0731, 0.615], ["Cl", "8f", 0.1272, 0.2583, 0.1344], ["Cl", "8f", 0.1297, 0.4111, 0.6163]], "relaxed_in": "r²SCAN+rVV10", "starting_structure": "a calculated one from the Alexandria database"}, "values": {"magnetic_order": "ferromagnetic", "kind_of_order_is_decided_in_this_method": false, "net_moment_μB_per_formula_unit": 4.0, "magnetisation_T": 0.21, "site_moments_μB": {"Pu": 3.8, "Cl1": -0.03, "Cl2": -0.04}, "with_spin_orbit": {"sizes_of_spin_moments_μB": {"Pu": 3.6}, "net_spin_moment_μB_per_formula_unit": 3.86}, "without_it_on_the_same_k_points": {"sizes_of_spin_moments_μB": {"Pu": 3.8}, "net_spin_moment_μB_per_formula_unit": 4.0}}, "ground_state": {"method": "r²SCAN+rVV10", "program": "dft", "energy_above_hull_meV_per_atom": 58}, "notes_on_the_results": {"notes": ["By their coarse meshes of k-points, the list's energies can be several meV off.", "The magnetic order is undecided, since the lowest states are too close to rank with confidence. One of them has opposed spins and no net moment, and the values are for another.", "This is the lowest state found from 14 collinear starts. The list's distances and energies, per Pu, are from rougher runs with fewer k-points, on the structure to which parallel spins first relaxed. With the two compared states relaxed and with the full k-points, the best other state lies 0.2 meV per Pu higher. The list leaves out further states, from −74 up.", "Started afresh as the opposed orders were, parallel spins lie at −76 meV per Pu too, with another filling of the orbitals. So the differences from parallel spins in the list aren't couplings of the spins, and the order is in doubt."]}}